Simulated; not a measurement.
{"formula": "Y3Ag3TiS8", "space_group": "R-3m", "property": "orbital make-up of the electronic states", "method": {"name": "r²SCAN, with Löwdin's projections of the states", "program": "our DFT code", "known_error": "In our tests on 61 crystals, our DFT code and VASP agreed within 0.05 eV on a centre and 1 point on a share nine times in ten, but another choice of orbitals often changes a share by 10 to 60% of itself, and typically moves a centre by 0.1 eV, or by 0.3 for an early metal's d and 0.7 for a metal's p."}, "notes": ["Our DFT code projects the states on free atoms' orbitals, made orthogonal by Löwdin's method, and our own script averages over energy, so counts and shares are approximate.", "A shell's centre is the mean energy of the middle 80% of its filled states, over all its element's atoms, and its marks are the means around their 10% and 90% points. Its count includes its share of the bonds, so a formally empty shell has one too.", "The shares of the highest filled and the lowest empty state are means over any states that are degenerate with them. Those within 0.3 eV can differ, since a flatter band nearby can outweigh that state.", "The rest of the states lies in shells that aren't named, such as most elements' outer s, or in no orbital, as between the atoms. Most metals' empty p shells aren't projected on, so their neighbours' counts and shares take in part of that weight.", "The d shell of Y is wide enough to take in part of the neighbours' states, so its weight in the filled states can be too high.", "The remaining notes are on the crystal's structure and ground state.", "r²SCAN puts Cu's and Ag's filled d levels too high, so such a compound's gap is typically 0.6 to 1.1 eV too narrow, and can close."], "structure": {"cell": {"a": 7.798, "c": 18.936}, "sites": [["Ag", "9d", 0.5, 0, 0.5], ["Y", "9e", 0.5, 0, 0], ["Ti", "3a", 0, 0, 0], ["S", "6c", 0, 0, 0.2527], ["S", "18h", 0.1522, 0.8478, 0.0742]], "relaxed_in": "r²SCAN", "starting_structure": "a calculated one from the Alexandria database"}, "values": {"filled_shells": {"Ag 4d": {"electrons_per_atom": 9.9, "centre_eV": -2.88, "lower_mark_eV": -4.0, "upper_mark_eV": -1.1}, "Y 4d": {"electrons_per_atom": 1.8, "centre_eV": null, "lower_mark_eV": null, "upper_mark_eV": -1.1}, "Ti 3d": {"electrons_per_atom": 2.5, "centre_eV": -3.08, "lower_mark_eV": null, "upper_mark_eV": -1.4}, "S 3p": {"electrons_per_atom": 4.8, "centre_eV": -2.73, "lower_mark_eV": -4.3, "upper_mark_eV": -0.7}}, "shares_within_0.3_eV_of_the_valence_band_top_percent": {"S 3p": 67, "Ag 4d": 26, "Y 4d": 3, "Ti 3d": 1, "the rest": 3}, "shares_within_0.3_eV_of_the_conduction_band_bottom_percent": {"Ti 3d": 78, "S 3p": 12, "Y 4d": 4, "Ag 4d": 1, "the rest": 6}, "shares_of_the_highest_filled_state_percent": {"S 3p": 67, "Ag 4d": 26, "Ti 3d": 2, "Y 4d": 1, "the rest": 4}, "shares_of_the_lowest_empty_state_percent": {"Ti 3d": 73, "Y 4d": 13, "S 3p": 9, "the rest": 4}}, "ground_state": {"method": "r²SCAN", "program": "our DFT code", "energy_above_hull_meV_per_atom": 65, "magnetic_order": "none"}, "notes_on_the_results": {"notes": ["Part of Y 4d lies far down, among the s bands, which pull its lower mark down to −12.4 eV, and can pull its centre too, which comes out at −4.03 eV, so neither is given as a value.", "Part of Ti 3d lies far down, among the s bands, which pull its lower mark down to −7.3 eV, so that isn't given as a value.", "Energies are from the valence-band top, and states are counted down to −12 eV, or −17 for Y 4d, Ti 3d and S 3p. A shell may have gaps between its marks, so its centre is a mean and needn't be a level. Weight in a distant band can pull a mark far out, and the centre too."]}, "run_times": {"this_property": ["Our DFT code, r²SCAN single point with density of states (15 atoms, 5×5×5 k-mesh, 9×9×9 k-mesh for the density of states): 18 s on 16 vCPUs (AMD EPYC)."]}}